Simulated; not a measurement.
{"formula": "Pd2RuSe2", "space_group": "Ibam", "property": "optical response and colour of a metal", "method": {"name": "r²SCAN", "program": "dft", "known_error": "In our tests on 21 metals, its reflectance near 633 nm missed the measured one by 4 percentage points in the median, but by 19 to 28 in copper, TiN and AuAl₂, and in an earlier test by 38 in VN."}, "notes": ["The spectrum is that of independent particles, without local fields or spin–orbit coupling. The free electrons' damping isn't calculated, but taken as 0.1 eV. The transitions between bands are smeared by 0.1 eV, and their lifetimes, which would smooth peaks and dips, are left out.", "A reflectance is a flat surface's at normal incidence, and the colour is that of its mirror reflection in daylight. They and ε are means over polarisations. The film is free-standing and has that mean ε, and the sunlight is AM1.5G. The sphere is far smaller than the wavelength, and a value for a range is a mean over photon energy.", "The lowest plasmon is taken as the first energy at which ε₁ rises through zero with an ε₂ under 2, or under 5 if that zero is sharp. The strongest peak of energy loss can lie far higher. Over 8 eV ε₁ often grazes zero, so the plasmon can be many eV wide, and another zero could have counted. Its energy hasn't been tested against measurement."], "structure": {"cell": {"a": 5.989, "b": 10.552, "c": 5.381}, "sites": [["Pd", "8j", 0.1124, 0.3883, 0], ["Ru", "4a", 0, 0, 0.25], ["Se", "8j", 0.2099, 0.1487, 0]], "relaxed_in": "r²SCAN", "starting_structure": "a calculated one from the Alexandria database"}, "values": {"unscreened_plasma_energy_of_free_electrons_eV": 2.03, "least_unscreened_plasma_energy_over_polarisations_eV": 1.74, "polarisation_of_plasmon_and_onset": "along a", "lowest_plasmon_eV": 20.82, "interband_onset_eV": null, "reflectance_percent": {"450 nm": 54, "550 nm": 54, "633 nm": 53, "650 nm": 53}, "permittivity_at_633_nm": {"ε1": 5.3, "ε2": 23}, "interband_ε2": {"0.5 eV": 57, "0.75 eV": 38, "1 eV": 30, "1.25 eV": 25, "1.5 eV": 23, "2 eV": 22, "3 eV": 13, "5 eV": 5.6}, "colour_CIELAB": {"L*": 78, "a*": 0, "b*": 0, "C*": 0}, "sunlight_absorbed_by_an_opaque_piece_percent": 46, "daylight_through_a_10_nm_film_percent": 21, "width_of_hyperbolic_range_eV": 0.0, "absorption_of_a_small_sphere_in_water_um2_per_um3": {"400 to 700 nm": 14, "700 to 1350 nm": 4.8}, "mean_interband_ε2_from_800_to_2500_nm": 33}, "ground_state": {"method": "r²SCAN", "program": "dft", "energy_above_hull_meV_per_atom": 57, "magnetic_order": "none"}, "notes_on_the_results": {"notes": ["The free electrons' plasma energy is 2.03 eV (2.2 along a, 1.7 along b and 2.1 along c). The plasmon is given for light polarised along a, where the crystal conducts best. That polarisation's ε₁ first rises through zero at 0.57 eV, but with an ε₂ of 48 that is too damped to count as a plasmon. The lowest zero that is sharp, or has little loss, is the plasmon at 20.82 eV.", "Up to 8 eV, the mean ε₂ of the transitions between bands has a local peak of 7.2 at 6.1 eV. For light polarised along a, the ε₂ of the transitions between bands is already over 1 at 0.3 eV, the lowest energy that is looked at, so no onset is given. A clear window, in which it stays under 1 just above the plasmon, is looked for only where the plasmon lies under 5 eV.", "At 633 nm, depending on the polarisation, it reflects 52% along a, 52% along b and 56% along c, a contrast of 4 points.", "Between 0.5 and 5 eV, a small sphere of it in water absorbs with its most prominent peak at 4.60 eV, where its cross-section for each volume is 63 μm² per μm³ and ε is −2.6 + 6.5i for the polarisation that absorbs most. The sphere's plasmon needs ε₁ near −3.5 and a small ε₂.", "From 4.29 eV to 5.07 eV, ε₁ is negative for one polarisation and positive for another, and that is the widest of several such stretches. But to count as hyperbolic it has to be larger in size than ε₂ in both, and no such range is 0.05 eV wide. Within that stretch it comes nearest at 4.70 eV, where ε is 1.7 + 4.8i along a, 1.4 + 4.9i along b and −2.0 + 5.8i along c."]}, "run_times": {"this_property": ["r²SCAN single point with independent-particle optics (10 atoms, 432 k-points, 166 bands, k·p interpolation between the k-points): 4.2 min on 4 vCPUs (Intel Xeon)."]}}